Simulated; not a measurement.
{"formula": "Ti4Mn3Ir", "space_group": "Pmmm", "property": "Mössbauer parameters", "of": {"nucleus": "193Ir"}, "method": {"name": "r²SCAN", "program": "dft", "known_error": "These runs use the DFT code's usual PAW data, as the ground state did."}, "notes": ["The hyperfine field rests on the calculated magnetic order, leaves out its orbital and dipolar parts, which can be as large, and isn't given as a value. It has hardly been tested at this nucleus, and may be several times off.", "Spin–orbit coupling is left out, which can move the gradients at and beside Ir. In our tests it moved some heavy elements' by next to nothing, and Bi's in Bi₂Se₃ by over half.", "The gradients are those of the magnetic state, whose order, uneven filling of the orbitals or slight distortion can give a site a gradient or an asymmetry that the structure's symmetry forbids.", "The remaining notes are on the crystal's structure and ground state.", "r²SCAN can give a metal moments that are too large, or that the real one lacks, and can choose the wrong order."], "structure": {"cell": {"a": 3.014, "b": 4.304, "c": 8.472}, "sites": [["Ti", "1a", 0, 0, 0], ["Ti", "1c", 0, 0, 0.5], ["Ti", "2r", 0, 0.5, 0.2402], ["Mn", "1f", 0.5, 0.5, 0], ["Mn", "2s", 0.5, 0, 0.2484], ["Ir", "1h", 0.5, 0.5, 0.5]], "relaxed_in": "r²SCAN", "starting_structure": "a calculated one from the Alexandria database"}, "values": {"sites": {"Ir": {"isomer_shift_mm_per_s": 1.82, "quadrupole_splitting_mm_per_s": 2.39, "Vzz_1e21_V_per_m2": 15.5, "asymmetry": 0.0, "Vzz_axis": "along a", "contact_hyperfine_field_T": null}}}, "ground_state": {"method": "r²SCAN", "program": "dft", "energy_above_hull_meV_per_atom": 14, "magnetic_order": "ferrimagnetic"}, "notes_on_the_results": {"notes": ["The parameters are for atoms at rest. Velocities are for the γ ray of 73 keV. The splitting has the sign of eQVzz, for the ground level's tabulated quadrupole moment Q of +751 mb (Stone, IAEA, INDC(NDS)-0833, 2021).", "At Ir the calculation gives a contact hyperfine field of +4.3 T, counted as positive along the crystal's net spin moment.", "By Löwdin's projections in the DFT code, Ir's d orbitals hold 7.99 electrons, and dxy + dx²−y² − (dxz + dyz)/2 − dz² is +0.04, with z along the axis of Vzz. These counts move charge from anions to cations, so they compare only between sites with like neighbours, and to about 0.03 electron. A positive imbalance makes Vzz more positive, but uneven p orbitals, which aren't counted, often outweigh it.", "The isomer shift is against Ir metal, from the density at the nucleus by a straight line that is fitted to the measured shifts of 7 sites. So few sites make the known error itself unsure, and five of them are complex ions, which we calculated in salts of our own choice."]}, "run_times": {"this_property": ["r²SCAN single point with electric field gradients (8 atoms, 3,458 k-points, spin-polarised): 66 s on 16 vCPUs (Intel Xeon).", "r²SCAN single point with electric field gradients on a coarser k-mesh as a check (8 atoms, 1,728 k-points, spin-polarised): 1.9 min on 16 vCPUs (Intel Xeon).", "r²SCAN single point (8 atoms, 768 k-points, spin-polarised): 77 s on 16 vCPUs (AMD EPYC).", "Together these used 68 vCPU-minutes."]}}